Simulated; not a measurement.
{"formula": "ZrRhGa", "space_group": "P-62m", "property": "Bader charges", "method": {"name": "r²SCAN, with Bader's analysis of the density", "program": "our DFT code", "known_error": "In our tests on over 100 crystals, our DFT code's and VASP's mean charges of an element differed by 0.01 e in the median, and by about 0.3 e at most, in perchlorates, where our DFT code's match a calculation with all the electrons."}, "notes": ["Sites are numbered by element in the order of the structure's list, and are given only where an element's atoms differ by 0.05 e or more.", "A Bader charge is not an oxidation state: in a salt it's usually smaller, and in an alloy it also counts how the atoms share the space.", "Our own script averages the atoms' charges, and gives any maximum of the density on a bond between two like atoms of a non-metal or metalloid to those atoms.", "Electrons between the atoms, as in an electride, count as an atom's unless the density has a maximum there."], "values": {"mean_charges_e": {"Zr": 1.63, "Rh": -1.49, "Ga": -0.14}, "charges_of_unlike_sites_e": {"Rh1": -1.23, "Rh2": -1.62}, "mean_basin_volumes_Å3": {"Zr": 13.7, "Rh": 21.0, "Ga": 15.9}}, "structure": {"cell": {"a": 7.227, "c": 3.36}, "sites": [["Zr", "3f", 0.3957, 0, 0], ["Rh", "1a", 0, 0, 0], ["Rh", "2d", "1/3", "2/3", 0.5], ["Ga", "3g", 0.7298, 0, 0.5]], "relaxed_in": "r²SCAN", "starting_structure": "a calculated one from the Materials Project"}, "ground_state": {"method": "r²SCAN", "program": "our DFT code", "energy_above_hull_meV_per_atom": 0, "magnetic_order": "none"}, "run_times": {"this_property": ["Our DFT code, r²SCAN single point with Bader charges (9 atoms, 735 k-points): 23 s on 4 vCPUs (AMD EPYC)."]}}